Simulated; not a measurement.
{"film": "amorphous Ga₂O₃", "defect": "one added H", "method": "Plane-wave PAW DFT in VASP 6.6.1, with the potentials In_d, Ga_d_GW, Zn, O and H, at 450 eV, in a periodic amorphous cell of about 72 metal atoms, made self-consistent at the one k-point (¼, ¼, ¼). Each run begins with a rough one in PBEsol, which in a charged cell gives a BRMIX warning, as it starts from neutral atoms. Every run is a single point at a structure that r²SCAN relaxed in our DFT code, in a cell that a learned potential had quenched. A defect's structure is a minimum from a search about one site. It needn't be the lowest there, nor its charge the stable one. The cell has one defect for about 100 O, and a uniform background cancels any charge. Its O are matched to the perfect film's by the least movement, which also names any vacant site, and a distance from the defect is from the nearest of that site and its H. r²SCAN and LAK are meta-GGAs, and HSE06 is a screened hybrid. A quadrupole coupling, as NMR sees it, is C_Q = eQV_zz/h, where V_zz is the largest principal value in size of the electric field gradient at the nucleus, with the atoms at rest and no spin. η is that tensor's asymmetry, from 0 to 1, and near 1 the sign of C_Q means little. Q is 2.85783 for ²H, −25.58 for ¹⁷O, 772 for ¹¹⁵In, 107 for ⁷¹Ga and 122 for ⁶⁷Zn, in mb (Pyykkö, Mol. Phys. 116, 1328, 2018), the last good to 8%. The cores are frozen, so their polarisation is left out. The atoms described are any H, any hydroxyl's O, the nearest metal to any H on metal and, where electrons are trapped, the nearby metal or pair of metals whose spheres gain most s electrons in r²SCAN. Beside an H, those must also match the metals that hold the electrons in our DFT code. If that leaves no O or no metal, the most changed one is added, which is that within 4 Å whose 1s level the defect moves most, up or down. In, Ga and Zn count as bonded to O within 2.65, 2.35 and 2.5 Å, and to H within 2.45, 2.2 and 2.25, and H to O within 1.3.", "film's_making": "The film is modelled by 8 cubic, periodic and stoichiometric cells of 180 atoms, with no surface and no hydrogen of their own. A learned potential cooled each from a melt, at 10 K/ps from 1,900 to 700 K, at no pressure. r²SCAN relaxed the cells to zero pressure, though a cube keeps a shear stress of about 1 GPa, and aged them: it put a vacancy (neutral, and +2) or a proton at each O, or a hydride beside each metal atom, relaxed, undid that and relaxed again, and kept any form that was over 0.04 eV lower with no O–O or metal–metal bond. A wider search can still find lower ones. A sputtered or ALD film isn't made so, and its structure may differ.", "known_errors": "Against PySCF's r²SCAN with all electrons in 11 small molecules, the gradients at In, Ga and Zn were on average 10 to 12% too small with the usual potentials, and 2 to 4% with semicore ones, which free the next s and p shells. With either they were about 4% too small at O, and 3% too large at H. In four cells of amorphous InGaZnO₄, semicore potentials raised In's by 10%, Ga's by 9% and Zn's by 4%. No value here is corrected for that. In five defects' cells with the usual potentials, a cutoff of 600 eV or four k-points moved an element's in r²SCAN by under 1% on average. No larger cell was tried, and no second code has repeated a film.", "lab_check": "Against seven measured couplings of Zn, Ga and O in crystalline oxides and hydroxides, r²SCAN's median miss was 20%, which misses our bar of 15%, LAK's 20% and HSE06's 18%. r²SCAN's were 20 to 26% too small at three Ga, 43% at the one Zn, and up to 17% too large at three O. With semicore potentials, which we tried afterwards, its median miss was 18%. We found none at In or H, or in a film.", "series": "Quadrupole couplings: added H atoms in amorphous Ga₂O₃", "cell": {"name": "cell 3, site 144", "atoms_with_no_defect": "Ga72 O108", "side_Å": 12.74, "film's_density_g/cm³": 5.26}, "charge": "+1", "hydrogen_is": "a hydroxyl", "atoms_within_4_Å_of_the_defect_or_described_below,_by_their_numbers_in_this_cell,_xyz_in_Å": "H 180: 0.00 0.00 0.00; O 168: 0.41 -0.73 -0.55; O 160: -0.55 0.95 1.21; Ga 2: 1.26 -2.01 0.50; Ga 62: -0.51 -0.46 2.34; O 171: -1.45 -1.69 1.35; O 89: 1.27 -1.01 2.08; Ga 68: -2.42 -1.10 -0.06; Ga 25: 0.08 2.56 0.79; Ga 50: -0.12 -1.53 -2.25; O 165: -1.86 -1.85 -1.62; O 133: -1.09 3.01 -0.53; O 126: 1.80 2.71 0.10; O 77: -3.21 0.55 -0.29; O 178: -0.55 0.00 -3.30; O 79: 1.79 -1.41 -2.51; O 88: 3.45 0.45 -0.38; Ga 64: 2.84 0.04 -2.05; O 73: 1.83 1.58 -2.61; Ga 4: -2.82 2.31 -0.44; O 93: 0.38 -3.65 0.41; O 138: 3.02 -2.18 0.15; Ga 18: 3.36 1.86 0.89", "nuclei": [{"nucleus": "²H of atom 180", "is": "a hydroxyl's H", "neighbours_(and_how_many_O_each_metal_has)": "nearest O at 1.002 and 1.64 Å; its O has Ga at 1.87 Å (4 O), Ga at 1.95 Å (5 O)", "C_Q_MHz": {"r²SCAN": 0.184, "LAK": 0.181, "HSE06": 0.184}, "η": {"r²SCAN": 0.08, "LAK": 0.08, "HSE06": 0.07}}, {"nucleus": "¹⁷O of atom 168", "is": "a hydroxyl's O", "neighbours_(and_how_many_O_each_metal_has)": "Ga at 1.87 Å (4 O), Ga at 1.95 Å (5 O); H at 1.002 Å", "from_the_defect_Å": 1.0, "in_the_perfect_film": "Ga at 1.83 Å (4 O), Ga at 1.87 Å (5 O), Ga at 2.19 Å (5 O)", "moved_from_there_Å": 0.41, "in_the_perfect_film_in_r²SCAN": {"C_Q_MHz": 4.36, "η": 0.59}, "C_Q_MHz": {"r²SCAN": 6.24, "LAK": 6.13, "HSE06": 6.34}, "η": {"r²SCAN": 0.85, "LAK": 0.93, "HSE06": 0.83}}, {"nucleus": "⁷¹Ga of atom 2", "is": "the most changed metal within 4 Å", "neighbours": "O at 1.80, 1.86, 1.87 and 1.87 Å; nearest metal Ga at 2.99 Å", "from_the_defect_Å": 2.43, "in_the_perfect_film": "O at 1.82, 1.83, 1.88 and 1.90 Å; nearest metal Ga at 2.98 Å", "moved_from_there_Å": 0.19, "in_the_perfect_film_in_r²SCAN": {"C_Q_MHz": -16.3, "η": 0.36}, "C_Q_MHz": {"r²SCAN": 13.2, "LAK": 13.4, "HSE06": 13.8}, "η": {"r²SCAN": 0.44, "LAK": 0.41, "HSE06": 0.42}}], "other_atoms_within_4_Å": {"columns": "the atom (and its neighbours), its distance from the defect in Å, C_Q in MHz in the perfect film in r²SCAN, the same here in r²SCAN, LAK and HSE06, and η here in r²SCAN", "rows": ["O 160 (Ga2) 1.63 -5.66 -5.33 -4.94 -5.58 0.61", "Ga 62 (4 O) 2.44 23.8 -9.4 -9.5 -9.7 0.99", "O 171 (Ga3) 2.61 5.98 5.56 5.20 5.70 0.17", "O 89 (Ga3) 2.64 4.84 4.86 4.58 5.00 0.19", "Ga 68 (4 O, was 5 O) 2.66 21.5 18.6 18.7 19.1 0.34", "Ga 25 (4 O) 2.68 20.2 -11.8 -11.9 -12.4 0.62", "Ga 50 (5 O) 2.72 14.9 15.9 16.2 16.6 0.87", "O 165 (Ga3) 3.08 5.26 6.08 5.68 6.29 0.17", "O 133 (Ga3) 3.24 4.93 4.65 4.27 4.86 0.17", "O 126 (Ga3) 3.26 6.07 6.23 5.86 6.43 0.18", "O 77 (Ga3) 3.27 5.82 6.06 5.61 6.27 0.74", "O 178 (Ga3) 3.34 3.76 4.53 4.18 4.70 0.28", "O 79 (Ga3, was Ga4) 3.39 -4.20 -4.99 -4.77 -5.09 0.66", "O 88 (Ga3) 3.50 5.95 5.93 5.55 6.15 0.65", "Ga 64 (4 O) 3.50 -21.6 -20.1 -20.2 -20.8 0.38", "O 73 (Ga3) 3.56 5.79 6.39 6.05 6.58 0.81", "Ga 4 (4 O) 3.67 -18.9 -18.5 -18.5 -19.3 0.58", "O 93 (Ga3) 3.69 5.80 5.84 5.46 6.04 0.60", "O 138 (Ga3) 3.73 4.92 5.19 4.82 5.40 0.41", "Ga 18 (5 O) 3.95 13.8 11.8 11.8 12.1 0.42"]}, "run_times": ["r²SCAN ground state, with core levels and field gradients, in VASP, 2 runs (180 to 181 atoms): 475 to 990 s each on 16 vCPUs (AMD EPYC, Intel Xeon).", "LAK ground state, with core levels and field gradients, in VASP (181 atoms): 544 s on 16 vCPUs (Intel Xeon).", "HSE06 ground state, with core levels and field gradients, in VASP (181 atoms): 3,809 s on 16 vCPUs (AMD EPYC)."]}